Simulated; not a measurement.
{"formula": "CaV2O6", "space_group": "C2/m", "property": "large polarons", "method": {"name": "r²SCAN, by Fröhlich's model and Feynman's solution of it, from the band masses, the Born charges and the vibrations at Γ", "program": "dft", "known_error": "In our tests on six simple semiconductors and halides, the electrons' coupling lay within 20% of the value that follows from measurements in five (listed by Devreese, arXiv:cond-mat/0004497) and was half of it in CuCl (whose measured phonon we took from memory), and holes, edges of d or f bands and compounds of Pb, Bi or Po weren't tested."}, "notes": ["Masses are in electron masses, at the polar phonons' energy from each band edge, and α is the Fröhlich coupling. The model leaves out short-range forces, which can trap a carrier whatever its α.", "Here k is in the reciprocal vectors of the cell that is given.", "The remaining notes are on the crystal's structure and ground state.", "A crystal with this formula and space group has been made, but this one began from another, predicted structure, and needn't have the same arrangement of atoms.", "In our tests on thirteen oxides of pentavalent V, the gap in r²SCAN was from 13% narrower than the measured one to 30% wider, and more often wider."], "caution": "Some of these results are doubtful; see the notes after them.", "structure": {"cell": {"a": 10.111, "b": 3.636, "c": 7.131, "beta": 103.51}, "sites": [["Ca", "2a", 0, 0, 0], ["V", "4i", 0.2362, 0, 0.6712], ["O", "4i", 0.0901, 0, 0.7282], ["O", "4i", 0.246, 0, 0.3964], ["O", "4i", 0.36, 0, 0.874]], "relaxed_in": "r²SCAN", "starting_structure": "a calculated one from the Alexandria database"}, "values": {"electron_frohlich_coupling": null, "electron_polaron_binding_meV": null, "electron_polaron_mass_m_e": null, "hole_frohlich_coupling": 5.39, "hole_polaron_binding_meV": 405, "hole_polaron_mass_m_e": null, "mean_longitudinal_polar_phonon_meV": 70}, "ground_state": {"method": "r²SCAN", "program": "dft", "energy_above_hull_meV_per_atom": 0, "magnetic_order": "none"}, "notes_on_the_results": {"notes": ["ε∞ is 3.74 and ε₀ is 11.3, and 1/ε∞ − 1/ε₀, as a mean over directions, is 0.174. The longitudinal polar modes that screen most lie between 33 and 125 meV. One mean stands for them only roughly.", "Electrons, at the zone-boundary point k = (0.5, 0.5, 0): the conductivity mass is 7.3, and α uses ⟨√m⟩² = 10. Summed over the polar modes, α is 8.07, and with a mean phonon of 69 meV the length √(ħ/2mω) is 2.3 Å. The polaron is bound by 673 meV, and its mass is 580. With the band's anisotropy, the coupling is taken to add to the polaron's mass as α = 9.39 would in a round band. By direction and band, the masses run from about 4.2 to 35 or more, so one mass stands for them only roughly. The polaron's binding and mass are unsure, since so strongly coupled a carrier may well trap itself and hop, which a large polaron's model doesn't describe. None of these numbers for the electrons counts as a value, since in r²SCAN another valley at the zone-boundary point k = (1, 0, 0), or a flat stretch of the band, lies within 0.05 eV of their edge, and the model leaves that out.", "Holes, at the zone-boundary point k = (1, 0, 0): the conductivity mass is 4.0, and α uses ⟨√m⟩² = 4.5. Summed over the polar modes, α is 5.39, and with a mean phonon of 69 meV the length √(ħ/2mω) is 3.5 Å. The polaron is bound by 405 meV, and its mass is 28. With the band's anisotropy, the coupling is taken to add to the polaron's mass as α = 6.04 would in a round band. By direction and band, the masses run from about 2.7 to 11 or more, so one mass stands for them only roughly. The polaron's mass counts as no value, since at so strong a coupling it rises steeply with any error in α, and the carrier may trap itself. Another valley at a point near k = (0.27, 0.31, −0.32), 0.06 eV further from the gap, is left out."]}, "run_times": {"this_property": ["r²SCAN DFPT Γ-point phonons, permittivity and Born charges with their ground state (9 atoms, 100 k-points, further k-points of its own for the field's response): 17 s on 16 vCPUs (AMD EPYC).", "r²SCAN single point with band energies (9 atoms, 100 k-points, bands at 189 k-points): 7 s on 16 vCPUs (AMD EPYC).", "r²SCAN single point with band energies, 7 runs (9 atoms, 100 k-points): from 5 s (bands at 17 k-points) to 10 s (bands at 105 k-points) on 4 vCPUs (AMD EPYC), summing to 45 s.", "Together these used 9.4 vCPU-minutes."]}}